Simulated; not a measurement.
{"formula": "ZnIn2SeS3", "space_group": "P2/m", "property": "Seebeck coefficient against doping and temperature", "of": {"carriers": "holes"}, "method": {"name": "Boltzmann equation at a constant relaxation time, on r²SCAN's bands with spin–orbit coupling and without rVV10", "program": "The DFT code and BoltzTraP2 26.3.1", "known_error": "In our only tests with gaps over 1 eV in r²SCAN, on three oxides and TiCoSb, whose gaps reach 2.2 eV, it fell short of all 14 measured coefficients, typically by a third. Our checks add no k-points between the lines that a note describes, so a value can occasionally be off by several times what they show, above all where many bands cross near an edge, as in a supercell."}, "notes": ["Each mass is that of one parabolic band with as many holes and the same conductivity or Seebeck coefficient.", "While one sign of carrier conducts, the coefficient depends on how the relaxation time changes with energy, and not on its length. The second set of values has scattering in proportion to the density of states, which in doped crystals missed measurements by more, nearly always falling short, and sometimes had the wrong sign.", "Doping only moves the Fermi level in the static crystal's bands, which is crude at 10²¹ per cm³. Phonon drag and polarons are left out, and whether the crystal can be so doped or so heated isn't calculated.", "The remaining notes are on the crystal's structure and ground state.", "The gap in r²SCAN+rVV10 is typically 20 to 30% too narrow, by our tests."], "caution": "Some of these results are doubtful; see the notes after them.", "values": {"net_doping_per_cm3": [1e+18, 1e+19, 1e+20, 1e+21], "seebeck_coefficient_microvolt_per_K": {"300 K": [502, 306, 133, 61], "600 K": [624, 427, 241, 106], "900 K": [698, 500, 307, 140]}, "seebeck_coefficient_with_scattering_by_density_of_states_microvolt_per_K": {"300 K": [448, 252, 68, 15], "600 K": [539, 342, 151, 36], "900 K": [null, 408, 215, 67]}, "seebeck_coefficient_by_axis_microvolt_per_K": {"best conducting": {"300 K": [499, 302, 125, 51], "600 K": [610, 413, 226, 96], "900 K": [683, 486, 293, 132]}, "second": {"300 K": [498, 302, 134, 103], "600 K": [618, 420, 236, 140], "900 K": [727, 532, 355, 160]}, "third": {"300 K": [625, 437, 299, 43], "600 K": [761, 562, 359, 102], "900 K": [741, 540, 324, 152]}}, "conductivity_over_relaxation_time_1e18_per_ohm_m_s": {"300 K": [0.041, 0.4, 3.4, 19], "600 K": [0.027, 0.27, 2.5, 17], "900 K": [0.021, 0.21, 2.0, 16]}, "conductivity_over_relaxation_time_by_axis_1e18_per_ohm_m_s": {"best conducting": {"300 K": [0.1, 1.0, 8.2, 37], "600 K": [0.063, 0.63, 5.6, 34], "900 K": [0.044, 0.44, 4.2, 30]}, "second": {"300 K": [0.019, 0.18, 1.5, 12], "600 K": [0.012, 0.12, 1.1, 11], "900 K": [0.0092, 0.092, 0.92, 9.9]}, "third": {"300 K": [0.0029, 0.03, 0.38, 7.1], "600 K": [0.0069, 0.07, 0.77, 6.7], "900 K": [0.0083, 0.082, 0.81, 6.3]}}, "undoped_seebeck_coefficient_microvolt_per_K": {"900 K": null}, "undoped_seebeck_coefficient_with_scattering_by_density_of_states_microvolt_per_K": {"900 K": null}, "undoped_seebeck_coefficient_by_axis_microvolt_per_K": {"best conducting": {"900 K": null}, "second": {"900 K": null}, "third": {"900 K": null}}, "undoped_conductivity_over_relaxation_time_1e18_per_ohm_m_s": {"900 K": null}, "undoped_conductivity_over_relaxation_time_by_axis_1e18_per_ohm_m_s": {"best conducting": {"900 K": null}, "second": {"900 K": null}, "third": {"900 K": null}}, "undoped_carriers_of_each_sign_per_cm3": {"900 K": 2100000000000000.0}, "fermi_level_below_the_valence_band_top_eV": {"300 K": [-0.09, -0.03, 0.05, 0.19], "600 K": [-0.25, -0.13, 0.0, 0.17], "900 K": [-0.44, -0.26, -0.08, 0.14]}, "conductivity_mass_in_electron_masses": {"300 K": [0.69, 0.7, 0.84, 1.5], "600 K": [1.0, 1.0, 1.1, 1.6], "900 K": [1.4, 1.4, 1.4, 1.8]}, "seebeck_mass_in_electron_masses": {"300 K": [1.1, 1.1, 1.1, 2.1], "600 K": [1.4, 1.4, 1.5, 1.9], "900 K": [1.6, 1.6, 1.7, 1.9]}, "highest_power_factor_over_relaxation_time_1e10_W_per_m_K2_s": {"300 K": 7.2, "600 K": 20, "900 K": 31}, "doping_at_that_power_factor_per_cm3": {"300 K": 7e+20, "600 K": 7e+20, "900 K": 8e+20}, "seebeck_coefficient_at_that_power_factor_microvolt_per_K": {"300 K": 71, "600 K": 127, "900 K": 158}, "with_a_coefficient_of_at_least_100_microvolt_per_K": {"highest_power_factor_over_relaxation_time_1e10_W_per_m_K2_s": {"300 K": 6.0}, "doping_at_that_power_factor_per_cm3": {"300 K": 2e+20}, "seebeck_coefficient_at_that_power_factor_microvolt_per_K": {"300 K": 101}}, "gap_of_these_bands_eV": 1.64}, "structure": {"cell": {"a": 6.767, "b": 3.913, "c": 12.746, "beta": 99.95}, "sites": [["Zn", "2m", 0.235, 0, 0.7049], ["In", "1a", 0, 0, 0], ["In", "1e", 0.5, 0.5, 0], ["In", "2n", 0.2733, 0.5, 0.3124], ["Se", "2n", 0.3521, 0.5, 0.6216], ["S", "2m", 0.1041, 0, 0.3719], ["S", "2m", 0.2969, 0, 0.8918], ["S", "2n", 0.2013, 0.5, 0.1094]], "relaxed_in": "r²SCAN+rVV10", "starting_structure": "a calculated one, made by putting other elements into a structure from the Materials Project or the Crystallography Open Database and relaxing it with the learned potential PET-OMat"}, "ground_state": {"method": "r²SCAN+rVV10", "program": "dft", "energy_above_hull_meV_per_atom": 13, "magnetic_order": "none"}, "notes_on_the_results": {"notes": ["The bands have a gap of 1.64 eV, against a gap of 1.67 eV without spin–orbit coupling.", "The sums count the calculated bands' states within 1.2 eV of the band edges, with BoltzTraP2's limit on the Fermi function's argument (fd._FD_XMAX) set to 60. For the second set, our script finds the mean squared velocity at each energy in bins of 0.005 meV, on up to eight randomly shifted k-meshes.", "BoltzTraP2 interpolated the bands from 1,873 k-points that symmetry leaves distinct, and misses further points near the edges by about 1 meV. The crystal's lattice planes lie up to 12.6 Å apart, so each k-point near a band edge was put on a line of 16 across the zone, at right angles to those planes. As a check, the sums were repeated with lines of half as many, and with a Fourier series that is smoother from one line to the next, each time with other random shifts. That changes the given tables of Seebeck coefficients and conductivities by 3% or less, with a coefficient's size taken as at least 86 μV/K and at most 500. Any that it changes by over 5%, or doesn't give, is null, as is an axis's coefficient wherever its conductivity is. So is any mass or power factor that rests on one, or itself changes by over 10%, or whose best doping isn't settled.", "The undoped values hang on the gap, and the coefficient above all on the assumption that electrons and holes have the same relaxation time. At 900 K they hold only for a perfect crystal, since a real one's defects can outnumber so few carriers. At 300 and 600 K so few carriers cross the gap that they aren't given.", "The values without an axis are for grains of all orientations side by side. In so low a symmetry the axes are the conductivity's principal ones, which are found anew at each doping and temperature. It can conduct under 5% as well along the third as it does at best, so the coefficient there is of little use.", "The highest power factor is sought among the dopings of 10¹⁷ to 10²¹ per cm³ that give the coefficient the carriers' own sign, and leave the Fermi level within 0.5 eV of the gap. At 300 K its coefficient is under 100 μV/K in size, so the carriers' own conduction of heat would leave a poor thermoelectric."]}, "run_times": {"this_property": ["r²SCAN single point (14 atoms, 30 k-points): 9 s on 4 vCPUs (Intel Xeon 6975P-C).", "r²SCAN single point (14 atoms, 120 k-points): 3 s on one H100 GPU.", "r²SCAN single point with band energies, 2 runs (14 atoms, 30 k-points): 8 s (bands at 21 k-points) and 21 s (bands at 87 k-points) on 4 vCPUs (AMD EPYC).", "r²SCAN+SOC single point with band energies, 3 runs (14 atoms, 30 k-points): from 32 s (bands at 39 k-points) to 64 s (bands at 123 k-points) on 16 vCPUs (Intel Xeon), summing to 2.2 min.", "r²SCAN+SOC single point with band energies, 7 runs (14 atoms, 30 k-points): from 75 s to 3.8 min (both of those: bands at 240 k-points) on 16 vCPUs (Intel Xeon), summing to 15 min.", "BoltzTraP2, band interpolation and Boltzmann transport, 3 runs (14 atoms, 12 bands): from 13 s (941 irreducible k-points) to 33 s (1,873 irreducible k-points) on 4 vCPUs (AMD EPYC), summing to 70 s.", "Together these used 4.8 vCPU-hours and 3 s of an H100."]}}